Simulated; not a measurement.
{"formula": "Ni3Ir", "space_group": "P6_3/mmc", "property": "electric field gradients and quadrupole couplings", "method": {"name": "r²SCAN", "program": "our DFT code", "known_error": "These runs use our DFT code's usual PAW data, as the ground state did."}, "notes": ["The gradients are for atoms at rest. Vzz is the tensor's principal value of largest size. A coupling is the size of eQVzz/h, for the isotope's tabulated quadrupole moment Q (Stone, IAEA, INDC(NDS)-0833, 2021).", "Spin–orbit coupling is left out, which can move the gradients at and beside Ir. In our tests it moved some heavy elements' by next to nothing, and Bi's in Bi₂Se₃ by over half.", "The gradients are those of the magnetic state, whose order, uneven filling of the orbitals or slight distortion can give a site a gradient or an asymmetry that the structure's symmetry forbids. Where it makes a site's atoms differ, the largest is given. An NQR line leaves out the hyperfine field of that order, which would split it.", "The remaining notes are on the crystal's structure and ground state.", "The magnetic orders were compared without spin–orbit coupling, which is strong on Ir, and can change which is lowest.", "r²SCAN can give a metal moments that are too large, or that the real one lacks, and can choose the wrong order."], "caution": "Some of these results are doubtful; see the notes after them.", "structure": {"cell": {"a": 5.092, "c": 4.147}, "sites": [["Ni", "6h", 0.8351, 0.6702, 0.25], ["Ir", "2c", "1/3", "2/3", 0.25]], "relaxed_in": "r²SCAN", "starting_structure": "a calculated one from the Alexandria database"}, "values": {"sites": {"Ni": {"Vzz_1e21_V_per_m2": 1.97, "asymmetry": 0.28, "isotope": "61Ni", "quadrupole_coupling_size_MHz": 7.7, "highest_NQR_line_MHz": 3.9}, "Ir": {"Vzz_1e21_V_per_m2": 1.04, "asymmetry": 0.0, "Vzz_axis": "along c", "isotope": "191Ir", "quadrupole_coupling_size_MHz": 20.5, "highest_NQR_line_MHz": 10.2}}}, "ground_state": {"method": "r²SCAN", "program": "our DFT code", "energy_above_hull_meV_per_atom": 54, "magnetic_order": "ferromagnetic"}, "notes_on_the_results": {"notes": ["By Löwdin's projections in our DFT code, Ir's d orbitals hold 8.11 electrons, and dxy + dx²−y² − (dxz + dyz)/2 − dz² is 0.00, with z along the axis of Vzz. These counts move charge from anions to cations, so they compare only between sites with like neighbours, and to about 0.03 electron. A positive imbalance makes Vzz more positive, but uneven p orbitals, which aren't counted, often outweigh it.", "The gradient at Ir is less sure than the known error says.", "The gradient at Ni is less sure than the known error says. In our repeats of gradients over 0.3 × 10²¹ V/m² that passed our other checks, our DFT code's and VASP's sizes differed by over a quarter at 17 of 48 sites of Ni, against 4% of the sites of most other elements.", "At Ni, a coarser mesh of k-points may change the gradient by up to a quarter, or by 0.04 × 10²¹ V/m² where it is small.", "The remaining notes are on the crystal's structure and ground state.", "Another structure of this formula, one from Alexandria in space group Pnma, lies 39 meV per atom below the crystal."]}, "run_times": {"this_property": ["Our DFT code, r²SCAN single point with electric field gradients (8 atoms, 5,120 k-points, spin-polarised): 46 s on 16 vCPUs (Intel Xeon).", "Our DFT code, r²SCAN single point with electric field gradients on a coarser k-mesh as a check (8 atoms, 2,535 k-points, spin-polarised): 3.8 min on 4 vCPUs (Intel Xeon).", "Our DFT code, r²SCAN single point (8 atoms, 1,200 k-points, spin-polarised): 1.8 min on 4 vCPUs (Intel Xeon).", "Together these used 35 vCPU-minutes."]}}